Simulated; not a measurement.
{"formula": "UO3", "space_group": "Pm-3m", "property": "refractive index and optical absorption", "method": {"name": "r²SCAN by independent particles, moved to HSE06's gap, without excitons, local fields, phonons or spin–orbit coupling", "program": "dft", "known_error": "In our tests on 54 crystals with direct gaps over 1.2 eV, it missed the refractive index measured below the gap by 3% on average, while Abbe numbers were about a quarter too high, and absorption near the edge was often only half the measured."}, "notes": ["With an empty 5f shell, the real absorption can begin far under HSE06's gap. UO₃'s begins about 1 eV under it (Wei et al., Chem. Sci. 16, 6744, 2025), and uranyl salts absorb from 2.5 eV (Skrodzki et al., Sci. Rep. 8, 11629, 2018), though our HSE06 gives UO₂F₂ a gap of 5.0 eV. If p, d or f levels of uranium form a band edge, spin–orbit coupling mixes them, which can brighten a weak or forbidden transition, though not one that parity forbids. r²SCAN misplaces the f levels of uranium, so the transitions from or to them are unreliable.", "The onsets share the error of HSE06's gap. In our three tests on gaps that end in an empty f level, HSE06 without spin–orbit coupling lay 0 to 1.1 eV above the measured optical gap.", "The remaining notes are on the crystal's structure and ground state.", "A real form can lie above another if it is made at high pressure or temperature. DFT can also misrank two forms, as r²SCAN puts rutile above anatase, and hcp Co above bcc.", "Where empty 5f levels set the gap, that in r²SCAN can be far narrower than a hybrid functional's, and we haven't tested it against measurement.", "With spin–orbit coupling a gap in r²SCAN is usually too narrow, so it needn't be nearer the real one than the gap without."], "caution": "Some of these results are doubtful; see the notes after them.", "values": {"refractive_index_at_long_wavelengths": 2.19, "electronic_permittivity": 4.79, "refractive_index_at_589_nm": 2.29, "abbe_number": 16, "onset_of_direct_absorption_at_1_per_μm_eV": 3.99, "onset_above_band_gap_eV": 0.75, "onset_of_direct_absorption_at_10_per_μm_eV": 4.09, "direct_absorption_at_589_nm_per_μm": 0, "efficiency_of_an_ideal_solar_cell_0.5_μm_thick_by_direct_absorption_percent": 0.0}, "structure": {"cell": {"a": 4.14}, "sites": [["U", "1a", 0, 0, 0], ["O", "3d", 0.5, 0, 0]], "relaxed_in": "r²SCAN", "starting_structure": "a measured one from the Crystallography Open Database"}, "ground_state": {"method": "r²SCAN", "program": "dft", "energy_above_hull_meV_per_atom": 19, "magnetic_order": "none"}, "notes_on_the_results": {"notes": ["Every transition is moved up by 1.58 eV, which makes the least direct gap 3.60 eV, as in HSE06. The band gap in HSE06 is 3.24 eV, and without phonons nothing is absorbed between the two.", "The transition across r²SCAN's least direct gap, at Γ, is forbidden or nearly so: its Kane energy 2|p|²/m is under 0.01 eV. No transition at that point up to 3.0 eV higher has a mean Kane energy of 1 eV.", "Direct absorption that is under 1 per μm, but can still matter in a thick piece, begins at the least direct gap of 3.60 eV.", "Up to 11 eV, the mean ε₂, smoothed, has peaks of 9.2 at 5.0 eV, 9.6 at 7.0 eV and 5.3 at 8.9 eV.", "Spin–orbit coupling, which is left out, narrows the least direct gap by 0.51 eV, and may move the onsets by as much. A solar cell's efficiency could be far from this one.", "The remaining notes are on the crystal's structure and ground state.", "The crystal lies 19 meV per atom above another structure of this formula, one from our own calculations in space group I4/mmm."]}, "run_times": {"this_property": ["HSE06 single point (4 atoms, 128 k-points): 7 s on 16 vCPUs (AMD EPYC).", "r²SCAN single point with independent-particle optics, 2 runs (4 atoms, 256 k-points): 5 s (1 k-point for the optics, 19 empty bands) and 8 s (27 empty bands) on 4 vCPUs (AMD EPYC).", "Together these used 2.7 vCPU-minutes."]}}